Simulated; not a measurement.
{"formula": "C10H8ClMnN3O2", "space_group": "P-1", "property": "orbital make-up of the electronic states", "method": {"name": "r²SCAN+rVV10, with Löwdin's projections of the states", "program": "our DFT code", "known_error": "In our tests on 61 crystals, our DFT code and VASP agreed within 0.05 eV on a centre and 1 point on a share nine times in ten, but another choice of orbitals often changes a share by 10 to 60% of itself, and typically moves a centre by 0.1 eV, or by 0.3 for an early metal's d and 0.7 for a metal's p."}, "notes": ["Our DFT code projects the states on free atoms' orbitals, made orthogonal by Löwdin's method, and our own script averages over energy, so counts and shares are approximate.", "A shell's centre is the mean energy of the middle 80% of its filled states, over all its element's atoms, and its marks are the means around their 10% and 90% points. Its count includes its share of the bonds, so a formally empty shell has one too.", "Energies are from the valence-band top, and states are counted down to −12 eV. A shell may have gaps between its marks, so its centre is a mean and needn't be a level. Weight in a distant band can pull a mark far out, and the centre too.", "The shares of the highest filled and the lowest empty state are means over any states that are degenerate with them. Those within 0.3 eV can differ, since a flatter band nearby can outweigh that state.", "The rest of the states lies in shells that aren't named, such as most elements' outer s, or in no orbital, as between the atoms. Most metals' empty p shells aren't projected on, so their neighbours' counts and shares take in part of that weight.", "The remaining notes are on the crystal's structure and ground state.", "Without a U, the gap in r²SCAN+rVV10 of a compound with moments on an open d shell can be several times too narrow.", "r²SCAN+rVV10 can choose the wrong magnetic order, or give one to a crystal that really has none."], "caution": "Some of these results are doubtful; see the notes after them.", "structure": {"cell": {"a": 7.579, "b": 7.927, "c": 9.268, "alpha": 94.69, "beta": 105.12, "gamma": 99.72}, "sites": [["Mn", "2i", 0.1581, 0.0833, 0.176], ["C", "2i", 0.1128, 0.7172, 0.9602], ["C", "2i", 0.1365, 0.2859, 0.4849], ["C", "2i", 0.1641, 0.3209, 0.6391], ["C", "2i", 0.2331, 0.2029, 0.7308], ["C", "2i", 0.2439, 0.0304, 0.5103], ["C", "2i", 0.2739, 0.0556, 0.6659], ["C", "2i", 0.2763, 0.6752, 0.0771], ["C", "2i", 0.28, 0.8794, 0.4317], ["C", "2i", 0.334, 0.7277, 0.479], ["C", "2i", 0.3349, 0.6308, 0.3484], ["O", "2i", 0.0312, 0.612, 0.8479], ["O", "2i", 0.0749, 0.8691, 0.9807], ["N", "2i", 0.1753, 0.1445, 0.4206], ["N", "2i", 0.2514, 0.8742, 0.2823], ["N", "2i", 0.2832, 0.7221, 0.2333], ["H", "2i", 0.08, 0.3714, 0.4075], ["H", "2i", 0.1298, 0.4361, 0.6872], ["H", "2i", 0.2554, 0.2257, 0.8519], ["H", "2i", 0.275, 0.5375, 0.0615], ["H", "2i", 0.329, 0.9609, 0.7338], ["H", "2i", 0.3685, 0.6941, 0.592], ["H", "2i", 0.3666, 0.505, 0.3266], ["H", "2i", 0.4027, 0.744, 0.055], ["Cl", "2i", 0.42, 0.2585, 0.1398]], "relaxed_in": "r²SCAN+rVV10", "starting_structure": "a measured one from the Crystallography Open Database"}, "values": {"filled_shells": {"Mn 3d": {"electrons_per_atom": 5.2, "centre_eV": -1.78, "lower_mark_eV": -4.1, "upper_mark_eV": -0.2}, "C 2p": {"electrons_per_atom": 2.6, "centre_eV": -5.8, "lower_mark_eV": -9.9, "upper_mark_eV": -2.1}, "O 2p": {"electrons_per_atom": 4.7, "centre_eV": -4.34, "lower_mark_eV": -8.2, "upper_mark_eV": -1.6}, "N 2p": {"electrons_per_atom": 3.2, "centre_eV": -5.48, "lower_mark_eV": -10.0, "upper_mark_eV": -1.8}, "H 1s": {"electrons_per_atom": 0.7, "centre_eV": -6.68, "lower_mark_eV": -10.1, "upper_mark_eV": -4.1}, "Cl 3p": {"electrons_per_atom": 5.7, "centre_eV": -2.46, "lower_mark_eV": -3.7, "upper_mark_eV": -1.2}}, "shares_within_0.3_eV_of_the_valence_band_top_percent": {"Mn 3d": 61, "N 2p": 14, "O 2p": 13, "C 2p": 3, "Cl 3p": 1, "H 1s": 1, "the rest": 8}, "shares_within_0.3_eV_of_the_conduction_band_bottom_percent": {"C 2p": 52, "N 2p": 33, "Mn 3d": 8, "H 1s": 1, "Cl 3p": 1, "the rest": 5}, "shares_of_the_highest_filled_state_percent": {"Mn 3d": 60, "N 2p": 14, "O 2p": 13, "C 2p": 3, "Cl 3p": 1, "H 1s": 1, "the rest": 8}, "shares_of_the_lowest_empty_state_percent": {"C 2p": 50, "N 2p": 34, "Mn 3d": 8, "H 1s": 1, "Cl 3p": 1, "the rest": 6}}, "ground_state": {"method": "r²SCAN+rVV10", "program": "our DFT code", "energy_above_hull_meV_per_atom": 225, "magnetic_order": "antiferromagnetic"}, "notes_on_the_results": {"notes": ["What a shell has below the lowest energy that is counted, as in the 2s bands of N, O and F, is left out, so its count can be short. That limit may run through a band here, so the marks and centres of H 1s may depend on it.", "The remaining notes are on the crystal's structure and ground state.", "Its volume ends 6% smaller than in the measured structure from which it began. The calculation leaves out thermal and zero-point expansion."]}, "run_times": {"this_property": ["Our DFT code, r²SCAN+rVV10 single point with density of states (50 atoms, 48 k-points, 392-point k-mesh for the density of states, spin-polarised): 17 min on 16 vCPUs (Intel Xeon)."]}}